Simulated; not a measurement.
{"formula": "YAl2N3", "space_group": "Cmc2_1", "property": "electric field gradients and quadrupole couplings", "method": {"name": "r²SCAN", "program": "dft", "known_error": "In our tests on 74 crystals, 83 quadrupole couplings of various elements lay typically 10% from the measured ones, and within 25% four times in five, though small ones can be far off."}, "notes": ["The gradients are for atoms at rest. Vzz is the tensor's principal value of largest size. A coupling is the size of eQVzz/h, for the isotope's tabulated quadrupole moment Q (Stone, IAEA, INDC(NDS)-0833, 2021). A site's number counts its element's sites in the structure's order.", "The remaining notes are on the crystal's structure and ground state.", "The gap in r²SCAN is typically 20 to 30% too narrow, by our tests."], "caution": "Some of these results are doubtful; see the notes after them.", "structure": {"cell": {"a": 10.126, "b": 5.737, "c": 5.126}, "sites": [["Y", "4a", 0, 0.1934, 0], ["Al", "8b", 0.1756, 0.3348, 0.4737], ["N", "4a", 0, 0.2114, 0.5281], ["N", "8b", 0.1942, 0.3622, 0.1092]], "relaxed_in": "r²SCAN", "starting_structure": "a calculated one from the Materials Project"}, "values": {"sites": {"Y": {"Vzz_1e21_V_per_m2": 4.94, "asymmetry": 0.67}, "Al": {"Vzz_1e21_V_per_m2": 0.79, "asymmetry": 0.82, "Vzz_axis": "at 81° to its shortest bond (to N)", "isotope": "27Al", "quadrupole_coupling_size_MHz": 2.79, "highest_NQR_line_MHz": 0.761}, "N1": {"Vzz_1e21_V_per_m2": 0.52, "asymmetry": 0.89, "isotope": "14N", "quadrupole_coupling_size_MHz": 0.255, "highest_NQR_line_MHz": 0.247}, "N2": {"Vzz_1e21_V_per_m2": -1.13, "asymmetry": 0.46, "isotope": "14N", "quadrupole_coupling_size_MHz": 0.56, "highest_NQR_line_MHz": 0.483}}}, "ground_state": {"method": "r²SCAN", "program": "dft", "energy_above_hull_meV_per_atom": 99, "magnetic_order": "none"}, "notes_on_the_results": {"notes": ["By Löwdin's projections, Al's p orbital along the axis of Vzz holds 0.48 electrons, and the two across it 0.47 each on average. These counts move charge from anions to cations, so they compare only between sites with like neighbours, and to about 0.03 electron. In our tests an imbalance of under 0.2 electron followed the gradient poorly.", "Where the asymmetry is near 1, Vzz's sign and axis say little."]}, "run_times": {"this_property": ["r²SCAN single point with electric field gradients (12 atoms, 256 k-points): 10 s on 4 vCPUs (AMD EPYC).", "r²SCAN single point (12 atoms, 256 k-points): 13 s on 4 vCPUs (AMD EPYC).", "Together these used 92 vCPU-seconds."]}}